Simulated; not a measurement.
{"formula": "C22H18CoN2O10", "space_group": "P-1", "property": "magnetic ordering temperature, exchange couplings and magnons", "method": {"name": "r²SCAN+rVV10 fit to collinear orders' energies, with a classical Monte Carlo", "program": "The DFT code and UppASD 6.0.2", "known_error": "On insulators in our tests, it came within a quarter of the measured ordering temperature for 8 of 17, and was mostly too high."}, "notes": ["These values belong to the calculated collinear order, which may well not be the real one, and another order would have others.", "The couplings are from the energies of collinear orders, with the relaxed crystal held. 12 runs were made, in cells of up to 106 atoms. The k-meshes have 12 points.", "The Curie–Weiss temperature is much rougher than an ordering temperature, and can have the wrong sign where couplings compete.", "With the same couplings, quantum spins S would have mean-field and Curie–Weiss temperatures (S + 1)/S times as large as these classical ones.", "The remaining notes are on the crystal's structure and ground state.", "Without a U, the gap in r²SCAN+rVV10 of a compound with moments on an open d shell can be several times too narrow.", "r²SCAN+rVV10 can choose the wrong magnetic order, or give one to a crystal that really has none."], "caution": "Some of these results are doubtful; see the notes after them.", "structure": {"cell": {"a": 6.819, "b": 8.277, "c": 8.916, "alpha": 104.71, "beta": 90.8, "gamma": 103.54}, "sites": [["N", "2i", 0.028, 0.8465, 0.153], ["H", "2i", 0.0715, 0.6732, 0.6242], ["H", "2i", 0.1131, 0.388, 0.9968], ["H", "2i", 0.1232, 0.554, 0.8029], ["H", "2i", 0.156, 0.0665, 0.3231], ["H", "2i", 0.1765, 0.9205, 0.5302], ["H", "2i", 0.3138, 0.863, 0.8867], ["H", "2i", 0.3081, 0.0237, 0.8248], ["H", "2i", 0.4292, 0.1843, 0.4366], ["H", "2i", 0.4458, 0.6626, 0.049], ["Co", "1a", 0, 0, 0], ["C", "2i", 0.0265, 0.5856, 0.509], ["C", "2i", 0.0278, 0.6683, 0.3836], ["C", "2i", 0.0489, 0.325, 0.8789], ["C", "2i", 0.0531, 0.417, 0.7693], ["C", "2i", 0.1038, 0.9282, 0.2992], ["C", "2i", 0.1099, 0.8459, 0.4152], ["C", "2i", 0.3863, 0.2872, 0.1799], ["C", "2i", 0.4491, 0.4028, 0.343], ["C", "2i", 0.4576, 0.3232, 0.4619], ["C", "2i", 0.4948, 0.5835, 0.383], ["C", "2i", 0.4965, 0.315, 0.7335], ["O", "2i", 0.2006, 0.2219, 0.1497], ["O", "2i", 0.2236, 0.9305, 0.8614], ["O", "2i", 0.4185, 0.5933, 0.1287], ["O", "2i", 0.4139, 0.1608, 0.7023], ["O", "2i", 0.4762, 0.7415, 0.9096]], "relaxed_in": "r²SCAN+rVV10", "starting_structure": "a measured one from the Crystallography Open Database"}, "values": {"curie_temperature_K": null}, "ground_state": {"method": "r²SCAN+rVV10", "program": "dft", "energy_above_hull_meV_per_atom": 185, "magnetic_order": "ferromagnetic", "kind_of_order_is_decided_in_this_method": false}, "notes_on_the_results": {"notes": ["The fit is too poor for any of the figures below to be given as a value. Such a misfit comes from couplings of more than two spins, from orbitals that are filled differently in different orders, or from longer couplings than could be fitted.", "They are fitted to E = −Σ J e·e over pairs of unit vectors, so a positive J favours parallel spins. There are 3 couplings, out to 8.9 Å, which take in those of longer bonds. Of the couplings, 2 are too small to tell from none, and taken as none. The fit misses the energies by 0.11 meV per spin, where those energies span 0.37 meV per spin. The spins are Co 3.0 μB, by the orders' net moments.", "The chief couplings in meV, each with the first atom's number of such neighbours: Co–Co −0.09 (2 at 8.28 Å).", "All of one atom's couplings add up to: Co −0.19 meV.", "Cooled in UppASD, the model ends in a spiral or canted state, 0.19 meV per spin below this order. In that state the Co–Co pairs at 8.28 Å that are parallel in this order have a mean cosine of −1.00. The gain is under twice what the fit misses its own energies by, so it doesn't show which state is really lower.", "In a classical Monte Carlo (UppASD) it is disordered even at a twenty-fifth of the 0.73 K of mean field, so no ordering temperature or magnons are given. Its couplings of over a twentieth of the strongest join the spins only into chains. The Curie–Weiss temperature is −0.73 K.", "The remaining notes are on the crystal's structure and ground state.", "The magnetic order is undecided, since the lowest states are too close to rank with confidence."]}, "run_times": {"this_property": ["r²SCAN+rVV10 single point, 12 runs (106 atoms, 12 k-points, spin-polarised): 25 to 39 s each on 16 vCPUs (AMD EPYC), summing to 6.5 min.", "UppASD, classical Heisenberg Monte Carlo temperature scan with the model's ground state (1 spin and 1 coupling per cell, supercells of some thousands of spins): 12 s on 16 vCPUs (AMD EPYC).", "Together these used 1.8 vCPU-hours."]}}